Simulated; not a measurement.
{"material": "amorphous B₅₇Al₄₃ oxide", "family": "silicate glasses and oxynitrides", "design": {"base": "B", "second": "Al", "second_percent": 43, "third": null, "third_percent": 0, "fourth": null, "fourth_percent": 0, "nitrogen": 0}, "nominal_atomic_percent": {"Al": 17.2, "B": 22.8, "O": 60.0}, "method": "One cell of this glass, which learned potentials quenched from the melt and DFT then relaxed. One cell's values scatter about the glass's. Springs kept the hot anions from pairing. So fast a quench leaves more disorder than a real glass has, and the composition may really crystallise or unmix. VASP then calculated the cells in r²SCAN+rVV10 at one k-point, without spin. A cell counts as relaxed if no force is over 0.15 eV/Å. A learned potential proposes how the ions follow a strain or a field, and directions in which it slides are pinned. That can leave one cell's modulus a fifth too high. The moduli are Voigt's averages, an upper bound. Neighbours are counted within 1.32 times the cation's usual distance to its three nearest anions, and their means are over the cations. The mean bond length averages each kind of bond's median. The formation energy is from the elements' crystals and molecules, whose runs had their own cutoff and k-meshes, with no correction. The electrons' responses are plain r²SCAN's. The spectrum is of independent electrons on a finer mesh, with the empty bands raised by HSE06's shift. Tauc's line is fitted where α is 30,000 to 200,000 per cm, and no gap is given where it ends well below the cells' lowest transitions. The index is at 633 nm, from ε∞ in a finite field, with that spectrum's dispersion.", "check_against_measurements": {"summary": "Against measurements on dense films and bulk glasses of oxides and oxynitrides, this method's mean error, and its root-mean-square error in a change, were: density 1% low and 5% (45 cases); Young's modulus 18% low and 21% (29 cases); index 1% high and 3% (34 cases); dielectric constant κ 3% low and 37% (76 cases); Tauc gap 13% low and 23% (31 cases, and 1 with no value). Over amorphous materials of all sorts, they were 1% high and 2% for 50 bond lengths, and 1% high and 13% for 53 coordination numbers. No formation energy or thermal conductivity was compared.", "properties": {"density": {"bar": "met", "least_change_taken_as_resolved": "12%"}, "Young's modulus": {"bar": "missed, with an error in a change of 21% (23% among films), against a bar of 11% and 64% for predicting no change", "least_change_taken_as_resolved": "26%"}, "refractive index": {"bar": "missed, with an error in a change of 4.1% among films, against a bar of 3.5% and 19% for predicting no change", "least_change_taken_as_resolved": "7%"}, "dielectric constant κ": {"bar": "missed, with an error in a change of 37% (45% among films), against a bar of 15% and 90% for predicting no change", "least_change_taken_as_resolved": "57%"}, "Tauc gap": {"bar": "missed, with an error in a change of 23%, against a bar of 9% and 39% for predicting no change", "least_change_taken_as_resolved": "26%"}, "mean bond length": {"bar": "missed, with an error in a change of 2.7% among films, against a bar of 2% and 22% for predicting no change", "least_change_taken_as_resolved": "4%"}, "mean coordination number": {"bar": "missed, with an error in a change of 13% (15% among films), against a bar of 10% and 69% for predicting no change", "least_change_taken_as_resolved": "17%"}}}, "atoms_in_the_cell": {"Al": 17, "B": 23, "O": 60}, "density_g_per_cm3": 2.397, "youngs_modulus_gpa": 75.904, "mean_coordination": 3.65, "mean_bond_length_angstrom": 1.593, "formation_energy_ev_per_atom": -2.787, "static_dielectric_constant": 5.43, "refractive_index": 1.554, "tauc_gap_ev": 6.987, "bulk_modulus_gpa": 53.019, "shear_modulus_gpa": 30.087, "electronic_dielectric_constant": 2.384, "hse06_gap_between_levels_at_gamma_ev": 6.323, "failures": [], "structure_from_the_learned_potential": {"cubic_cell_side_angstrom": 10.497, "positions_angstrom": {"Al": [[1.174, 2.832, 4.971], [3.951, 4.479, 9.149], [9.729, 2.531, 0.942], [4.013, 0.417, 10.052], [8.895, 9.698, 8.203], [7.335, 2.245, 5.433], [0.018, 8.628, 2.964], [5.65, 4.339, 3.999], [2.195, 4.06, 2.234], [5.439, 2.064, 7.87], [4.23, 1.625, 5.106], [6.627, 6.104, 9.423], [1.637, 6.821, 0.936], [7.215, 4.376, 1.692], [4.52, 5.804, 1.142], [8.055, 3.686, 7.572], [7.026, 1.061, 0.001]], "B": [[6.522, 6.846, 5.257], [3.975, 1.611, 2.49], [7.49, 8.897, 5.919], [2.286, 9.558, 1.828], [0.338, 2.956, 7.587], [6.532, 8.923, 9.59], [9.251, 6.358, 3.556], [10.211, 4.812, 1.166], [2.018, 6.522, 8.788], [0.663, 8.221, 7.68], [5.138, 8.652, 5.845], [7.99, 4.663, 4.636], [9.551, 1.768, 9.168], [1.505, 1.881, 9.445], [8.058, 9.519, 1.633], [4.019, 10.185, 7.256], [7.743, 7.002, 1.459], [4.495, 8.677, 0.779], [5.055, 2.732, 0.683], [2.997, 4.092, 4.638], [1.317, 0.324, 3.881], [1.275, 9.759, 5.575], [9.456, 1.53, 3.647]], "O": [[2.166, 7.313, 9.9], [9.247, 9.504, 2.277], [8.457, 9.51, 6.549], [3.394, 9.612, 0.964], [2.435, 5.231, 8.765], [7.301, 0.098, 1.419], [5.681, 2.67, 4.891], [4.027, 4.851, 4.438], [1.509, 8.408, 1.888], [8.176, 6.542, 2.673], [1.454, 2.421, 8.176], [7.098, 2.147, 7.246], [5.529, 1.325, 9.484], [6.677, 5.535, 4.914], [9.165, 5.351, 4.436], [4.131, 3.616, 0.258], [4.601, 1.453, 1.223], [6.234, 9.483, 5.808], [0.045, 6.077, 0.967], [7.636, 7.613, 5.406], [8.596, 1.355, 4.643], [7.614, 8.288, 1.083], [1.08, 9.189, 6.722], [4.65, 3.55, 7.921], [9.634, 3.102, 8.323], [7.427, 9.955, 9.341], [2.768, 5.594, 1.591], [9.252, 1.799, 2.384], [0.275, 3.291, 6.307], [5.547, 4.93, 2.282], [10.379, 7.055, 3.524], [9.633, 0.73, 8.327], [3.686, 10.073, 8.515], [3.982, 9.114, 6.372], [7.26, 6.003, 0.635], [2.121, 0.301, 5.134], [4.308, 0.849, 3.539], [7.402, 4.945, 8.466], [0.646, 3.781, 1.428], [3.158, 2.691, 2.607], [8.089, 3.822, 5.792], [6.427, 2.913, 0.842], [2.559, 1.397, 10.046], [1.724, 4.275, 4.013], [2.937, 2.867, 5.344], [1.894, 0.12, 2.584], [0.261, 1.889, 10.112], [0.454, 1.537, 3.984], [7.45, 3.909, 3.482], [10.118, 8.469, 8.479], [0.533, 9.612, 4.345], [4.951, 5.782, 9.885], [1.408, 7.077, 7.682], [4.518, 0.935, 6.738], [6.671, 7.772, 8.94], [4.589, 7.557, 1.439], [8.968, 4.196, 1.091], [5.262, 7.343, 5.45], [5.345, 9.29, 10.365], [8.517, 1.938, 10.148]]}}, "structure_relaxed_by_dft": {"cubic_cell_side_angstrom": 10.493, "positions_angstrom": {"Al": [[1.153, 2.877, 4.961], [3.949, 4.48, 9.14], [9.725, 2.528, 0.936], [4.02, 0.401, 10.057], [8.883, 9.705, 8.198], [7.311, 2.218, 5.429], [0.025, 8.631, 2.983], [5.645, 4.32, 3.987], [2.198, 4.047, 2.205], [5.429, 2.065, 7.865], [4.197, 1.606, 5.103], [6.625, 6.098, 9.422], [1.634, 6.828, 0.955], [7.208, 4.366, 1.683], [4.518, 5.815, 1.149], [8.051, 3.681, 7.562], [7.025, 1.066, 10.489]], "B": [[6.522, 6.827, 5.243], [3.979, 1.602, 2.481], [7.488, 8.891, 5.911], [2.283, 9.562, 1.832], [0.355, 2.988, 7.596], [6.524, 8.929, 9.587], [9.254, 6.352, 3.57], [10.204, 4.815, 1.161], [2.017, 6.529, 8.798], [0.659, 8.236, 7.691], [5.129, 8.641, 5.828], [7.987, 4.639, 4.626], [9.544, 1.777, 9.154], [1.511, 1.872, 9.454], [8.062, 9.527, 1.639], [4.017, 10.172, 7.258], [7.743, 7.001, 1.467], [4.498, 8.672, 0.789], [5.051, 2.723, 0.66], [3.002, 4.099, 4.614], [1.323, 0.339, 3.888], [1.296, 9.767, 5.588], [9.445, 1.52, 3.648]], "O": [[2.167, 7.323, 9.916], [9.257, 9.504, 2.28], [8.449, 9.514, 6.545], [3.394, 9.605, 0.974], [2.433, 5.233, 8.781], [7.304, 0.113, 1.421], [5.658, 2.657, 4.885], [4.037, 4.855, 4.435], [1.511, 8.407, 1.908], [8.182, 6.539, 2.678], [1.467, 2.44, 8.19], [7.086, 2.142, 7.244], [5.522, 1.325, 9.475], [6.679, 5.514, 4.907], [9.171, 5.319, 4.425], [4.116, 3.591, 0.226], [4.609, 1.439, 1.215], [6.226, 9.478, 5.792], [0.043, 6.085, 0.98], [7.636, 7.6, 5.405], [8.572, 1.334, 4.632], [7.606, 8.292, 1.097], [1.084, 9.21, 6.738], [4.653, 3.558, 7.907], [9.631, 3.11, 8.32], [7.42, 9.961, 9.339], [2.771, 5.593, 1.587], [9.277, 1.782, 2.378], [0.305, 3.353, 6.322], [5.537, 4.915, 2.271], [10.374, 7.065, 3.557], [9.623, 0.738, 8.311], [3.697, 10.049, 8.521], [3.974, 9.107, 6.359], [7.259, 6.001, 0.638], [2.148, 0.31, 5.138], [4.295, 0.834, 3.534], [7.404, 4.949, 8.454], [0.649, 3.775, 1.407], [3.172, 2.693, 2.591], [8.081, 3.792, 5.781], [6.423, 2.914, 0.824], [2.558, 1.365, 10.051], [1.725, 4.284, 3.973], [2.92, 2.865, 5.314], [1.892, 0.135, 2.583], [0.26, 1.877, 10.112], [0.451, 1.544, 4.014], [7.44, 3.891, 3.463], [10.099, 8.478, 8.484], [0.55, 9.615, 4.358], [4.951, 5.774, 9.891], [1.406, 7.09, 7.696], [4.507, 0.933, 6.74], [6.664, 7.768, 8.95], [4.605, 7.555, 1.455], [8.962, 4.189, 1.092], [5.258, 7.33, 5.434], [5.343, 9.292, 10.369], [8.508, 1.948, 10.136]]}}, "run_times": ["melt and quench on the learned potential PET-MAD-S 1.6 (with VASP's single points, to correct its pressure), 6 runs (100 atoms): 2,994 to 6,622 s each on 4 vCPUs (AMD EPYC, Intel Xeon).", "r²SCAN+rVV10 relaxation in VASP, 6 runs (100 atoms): 191 to 1,300 s each on 16 vCPUs (AMD EPYC, Intel Xeon).", "r²SCAN response to a field in VASP, 4 runs (100 atoms): 450 to 1,286 s each on 16 vCPUs (AMD EPYC, Intel Xeon).", "r²SCAN+rVV10 force constants in VASP, 4 runs (100 atoms): 385 to 699 s each on 16 vCPUs (AMD EPYC, Intel Xeon).", "r²SCAN+rVV10 elastic constants in VASP, 5 runs (100 atoms): 540 to 715 s each on 16 vCPUs (AMD EPYC, Intel Xeon).", "HSE06 levels in VASP, 4 runs (100 atoms): 92 to 114 s each on 16 vCPUs (AMD EPYC, Intel Xeon).", "r²SCAN optical spectrum in VASP, 4 runs (100 atoms): 302 to 354 s each on 16 vCPUs (AMD EPYC, Intel Xeon).", "r²SCAN+rVV10 elastic constants in VASP, with no result: 636 s on 16 vCPUs (Intel Xeon)."]}